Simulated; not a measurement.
{"material": "YSi on InGaP₂(001)", "family": "semiconductors under one contact", "design": {"semiconductor": "InGaP2", "face": "(001)", "contact": "YSi"}, "name": "YSi on InGaP₂(001)", "semiconductor": "InGaP2", "semiconductor_face": "(001)", "contact": "YSi", "contact_structure": "CrB type", "contact_space_group": "Cmcm", "spin": "none, so any magnetic order is left out", "terminating_element": null, "segregated_element": null, "method": "Periodic cells of alternating semiconductor and contact, each with two interfaces and its own orientation of the contact, which takes the strain. The learned potential PET-MAD chose each cell's endings and arrangement. Our DFT code then relaxed all but the semiconductor's middle in r²SCAN (PAW, 480 eV). A barrier joins r²SCAN's Fermi level to the bulk's HSE06 band edges through the electrostatic potential in that middle, with spin–orbit coupling in the valence edge. It and the interface energy are means of the cell's two interfaces. The interface energy is against the bulk semiconductor and the strained contact, whose strain energy is the learned potential's, at the chemical potentials given, which are in the middle of any range that is left free, and against the pure element for any added atoms. That with no reservoir has each cell at the potentials that favour it least, of those that the two crystals allow with the difference between the two mixed elements held as given. A relaxation has settled once its forces are under 0.12 eV/Å and the next step promises under 0.03 eV, or once they are under 0.35 eV/Å and two steps have gained under 0.03 eV.", "check_against_measurements": {"summary": "The calculated electron barriers were compared with 84 published values, for cleanly laid metals and a few silicides on 16 semiconductors, and their difference between two semiconductors under one contact was 0.42 eV off (root mean square), or 0.38 eV without two partly finished cases. Diamond, SiC, GaN and ZnO were then set aside, as their barriers had been 0.6 to 1.2 eV off in separate checks of changing the contact, and on the other eleven it was 0.30 eV off, against 0.58 eV for predicting none, with barriers that were 0.16 eV too low on average, and nearly 0.4 eV on ZnS, ZnTe and CdTe. The difference between two contacts on one III–V crystal was worse than predicting none, and so was that between two nitrides or other such compounds on Si or Ge. On Ge, counting a later comparison, six of the seven contacts that were calculated under 0.35 eV measure 0.49 to 0.60. The ordered alloys, InAs, GaSb, AlSb, AlP, BP, BAs, BeTe, CdSe, the polar faces of CdS, compound contacts on any of these but Si and Ge, hole barriers, interface energies and the effect of changing the face are unchecked.", "properties": {"electron barrier": {"bar": "missed, with an error in a change of 0.42 eV, against a bar of 0.40 and 1.50 for predicting no change, once two partly finished cases are counted", "least_change_taken_as_resolved": "0.45 eV"}}, "failed": {"a barrier's change between two contacts on one III–V crystal": "an error in a change of 0.22 eV, against a bar of 0.40 and 0.17 for predicting no change", "a barrier's change between two nitrides or other such compounds on Si or Ge": "an error in a change of 0.36 eV, against a bar of 0.40 and 0.26 for predicting no change"}}, "notes": ["every interface is clean and at 0 K; the search lets the outer 3 to 4 Å of each crystal mix, which for a reactive metal can take up most or all of the contact, as that may be only 11 Å thick", "the search is short and can miss the lowest arrangement, and the barriers have no image lowering or band bending", "the k-mesh is shifted to leave out the zone's centre, so states at a band's very edge aren't sampled; a negative barrier means that the Fermi level lies in the band, and its size is rough", "VASP supplied the band edges' small steps from the k-mesh to the true extrema, and the spin–orbit shift", "the two mixed elements' chemical potentials differ as the energies of formation of InP and GaP do, or as nearly as the contact allows", "InGaP₂ is an ordered crystal, which stands for the alloy with equal parts"], "caution": "Some of these results are doubtful; see the notes after them.", "electron_barrier_eV": 0.57, "hole_barrier_eV": 1.16, "hse06_band_gap_eV": 1.73, "interface_energy_J_per_m2": -1.41, "interface_energy_with_no_reservoir_J_per_m2": -0.1, "values_are": "means over the cells", "cells_without_a_result": 0, "barrier_standard_error_eV": 0.2, "barrier_standard_error_is": "from the difference between a cell's two interfaces", "chemical_potentials_against_the_elements_eV": {"In": -0.35, "Ga": -0.64, "P": -0.35, "Y": -0.92, "Si": -0.92}, "cells": [{"contact_face": "(010)", "contact_strains_percent": [4.2, -6.7], "area_angstrom2": 64.1, "formula": "Ga16In16P36Si16Y27", "electron_barrier_eV": 0.38, "hole_barrier_eV": 1.36, "interface_energy_J_per_m2": -1.61, "rough_electron_barriers_at_the_semiconductors_upper_and_lower_faces_from_the_field_in_its_middle_eV": [0.02, 0.74], "k_mesh": [4, 4, 1], "largest_force_eV_per_angstrom": 0.078, "relaxation_settled": true, "thickest_mixed_layer_angstrom": 2.7, "contact_atoms": 43, "contact_atoms_over_3.6_angstrom_from_the_semiconductors": 24, "structure_from_the_learned_potential": {"lattice_angstrom": [[8.004, 0.0, 0.0], [0.0, 8.004, 0.0], [1.993, 1.995, 39.404]], "species": ["Si", "Si", "Si", "Si", "Y", "Y", "Y", "Y", "Y", "Y", "Y", "Y", "P", "P", "P", "P", "Y", "Y", "In", "In", "In", "In", "P", "P", "P", "P", "Ga", "Ga", "Ga", "Ga", "P", "P", "P", "P", "In", "In", "In", "In", "P", "P", "P", "P", "Ga", "Ga", "Ga", "Ga", "P", "P", "P", "P", "In", "In", "In", "In", "P", "P", "P", "P", "Ga", "Ga", "Ga", "Ga", "P", "P", "P", "P", "In", "In", "In", "In", "P", "P", "P", "P", "Y", "Ga", "Ga", "Ga", "Ga", "P", "P", "P", "P", "Y", "Y", "Y", "Y", "Y", "Y", "Y", "Y", "Si", "Si", "Si", "Si", "Si", "Si", "Si", "Si", "Y", "Y", "Y", "Y", "Y", "Y", "Y", "Y", "Si", "Si", "Si", "Si"], "cartesian_positions_angstrom": [[2.012, 5.994, -16.596], [6.014, 5.994, -16.596], [2.012, 1.975, -16.593], [6.014, 1.975, -16.593], [0.013, 3.984, -15.889], [4.015, 3.984, -15.888], [0.012, 7.985, -15.858], [4.014, 7.985, -15.857], [2.006, 2.003, -13.222], [6.008, 2.003, -13.222], [6.007, 5.964, -13.216], [2.005, 5.964, -13.216], [0.003, 3.984, -13.174], [4.005, 3.984, -13.172], [0.003, 7.987, -13.115], [4.005, 7.987, -13.114], [0.01, 0.006, -10.329], [4.012, 0.006, -10.329], [2.004, 2.564, -10.03], [6.006, 2.564, -10.03], [2.009, 5.45, -10.021], [6.011, 5.45, -10.021], [0.001, 2.018, -8.364], [4.003, 2.018, -8.364], [0.004, 5.994, -8.362], [4.006, 5.994, -8.362], [0.007, 0.005, -7.01], [0.002, 4.006, -7.022], [4.009, 8.009, -7.01], [4.004, 4.006, -7.022], [6.009, 0.0, -5.713], [6.006, 4.002, -5.717], [2.007, 8.004, -5.713], [2.004, 4.002, -5.717], [6.003, 6.003, -4.164], [6.003, 2.001, -4.164], [2.001, 6.003, -4.164], [2.001, 2.001, -4.164], [8.004, 6.003, -2.616], [0.0, 2.001, -2.616], [4.002, 6.003, -2.616], [4.002, 2.001, -2.616], [0.0, 0.0, -1.308], [0.0, 4.002, -1.308], [4.002, 8.004, -1.308], [4.002, 4.002, -1.308], [6.003, 0.0, 0.0], [6.003, 4.002, 0.0], [2.001, 8.004, 0.0], [2.001, 4.002, 0.0], [6.003, 6.003, 1.549], [6.003, 2.001, 1.549], [2.001, 6.003, 1.549], [2.001, 2.001, 1.549], [8.004, 6.003, 3.098], [0.0, 2.001, 3.098], [4.002, 6.003, 3.098], [4.002, 2.001, 3.098], [0.0, 0.0, 4.406], [0.0, 4.002, 4.406], [4.002, 8.004, 4.406], [4.002, 4.002, 4.406], [6.003, -0.006, 5.698], [6.003, 3.994, 5.725], [2.001, 7.998, 5.76], [2.002, 3.994, 5.752], [5.999, 5.998, 7.213], [5.999, 1.993, 7.216], [1.998, 5.986, 7.302], [1.998, 2.006, 7.306], [7.951, 5.98, 8.943], [4.048, 5.984, 8.944], [7.95, 1.997, 8.946], [4.051, 1.994, 8.947], [5.994, 7.985, 9.999], [0.813, 7.992, 10.063], [3.169, 7.99, 10.067], [7.257, 3.991, 10.184], [4.734, 3.99, 10.183], [7.858, 7.985, 12.267], [4.138, 7.985, 12.266], [3.93, 3.982, 12.428], [0.062, 3.982, 12.428], [1.997, 1.959, 12.81], [1.997, 6.005, 12.812], [5.999, 5.892, 12.913], [6.0, 2.07, 12.916], [0.005, 7.983, 15.176], [3.995, 7.983, 15.177], [4.001, 3.981, 15.225], [0.0, 3.981, 15.226], [1.999, 5.99, 15.837], [1.999, 1.973, 15.838], [6.002, 5.991, 15.879], [6.002, 1.972, 15.879], [0.003, 5.988, 17.46], [0.004, 1.972, 17.458], [4.006, 5.987, 17.461], [4.005, 1.972, 17.458], [6.008, 3.979, 18.225], [6.008, 7.982, 18.219], [2.006, 3.98, 18.208], [2.006, 7.982, 18.207], [0.005, 5.98, 20.499], [0.005, 1.978, 20.497], [4.005, 5.98, 20.499], [4.005, 1.978, 20.497], [6.006, 3.971, 21.258], [6.006, 7.99, 21.257], [2.004, 3.971, 21.254], [2.004, 7.989, 21.254]]}, "structure_relaxed_in_r2scan": {"lattice_angstrom": [[8.004, 0.0, 0.0], [0.0, 8.004, 0.0], [1.998, 1.994, 39.395]], "species": ["Si", "Si", "Si", "Si", "Y", "Y", "Y", "Y", "Y", "Y", "Y", "Y", "P", "P", "P", "P", "Y", "Y", "In", "In", "In", "In", "P", "P", "P", "P", "Ga", "Ga", "Ga", "Ga", "P", "P", "P", "P", "In", "In", "In", "In", "P", "P", "P", "P", "Ga", "Ga", "Ga", "Ga", "P", "P", "P", "P", "In", "In", "In", "In", "P", "P", "P", "P", "Ga", "Ga", "Ga", "Ga", "P", "P", "P", "P", "In", "In", "In", "In", "P", "P", "P", "P", "Y", "Ga", "Ga", "Ga", "Ga", "P", "P", "P", "P", "Y", "Y", "Y", "Y", "Y", "Y", "Y", "Y", "Si", "Si", "Si", "Si", "Si", "Si", "Si", "Si", "Y", "Y", "Y", "Y", "Y", "Y", "Y", "Y", "Si", "Si", "Si", "Si"], "cartesian_positions_angstrom": [[2.006, 5.995, -16.573], [6.007, 5.995, -16.573], [2.004, 1.98, -16.575], [6.009, 1.98, -16.575], [0.005, 3.988, -15.899], [4.007, 3.988, -15.894], [0.005, 7.989, -15.894], [4.007, 7.989, -15.89], [2.004, 2.017, -13.265], [6.008, 2.017, -13.265], [6.007, 5.961, -13.262], [2.004, 5.961, -13.262], [0.004, 3.989, -13.147], [4.006, 3.988, -13.144], [0.004, 7.991, -13.154], [4.005, 7.992, -13.152], [0.004, -0.004, -10.412], [4.005, -0.004, -10.412], [2.003, 2.56, -10.037], [6.006, 2.56, -10.037], [2.004, 5.441, -10.033], [6.006, 5.441, -10.033], [0.002, 1.994, -8.364], [4.004, 1.995, -8.364], [0.003, 6.006, -8.361], [4.005, 6.006, -8.361], [0.001, -0.0, -7.01], [0.002, 4.0, -7.035], [4.004, 8.004, -7.01], [4.004, 4.0, -7.035], [6.005, -0.0, -5.699], [6.005, 4.002, -5.711], [2.003, 8.004, -5.699], [2.003, 4.002, -5.711], [6.003, 6.003, -4.164], [6.003, 2.001, -4.164], [2.001, 6.003, -4.164], [2.001, 2.001, -4.164], [8.004, 6.003, -2.616], [0.0, 2.001, -2.616], [4.002, 6.003, -2.616], [4.002, 2.001, -2.616], [0.0, 0.0, -1.308], [0.0, 4.002, -1.308], [4.002, 8.004, -1.308], [4.002, 4.002, -1.308], [6.003, 0.0, 0.0], [6.003, 4.002, 0.0], [2.001, 8.004, 0.0], [2.001, 4.002, 0.0], [6.003, 6.003, 1.549], [6.003, 2.001, 1.549], [2.001, 6.003, 1.549], [2.001, 2.001, 1.549], [8.004, 6.003, 3.098], [0.0, 2.001, 3.098], [4.002, 6.003, 3.098], [4.002, 2.001, 3.098], [0.0, 0.0, 4.406], [0.0, 4.002, 4.406], [4.002, 8.004, 4.406], [4.002, 4.002, 4.406], [6.003, -0.004, 5.711], [6.003, 3.998, 5.689], [2.001, 8.002, 5.776], [2.001, 3.997, 5.743], [6.001, 5.98, 7.234], [6.001, 2.014, 7.235], [2.0, 5.97, 7.342], [2.0, 2.024, 7.347], [7.944, 5.97, 8.918], [4.059, 5.97, 8.918], [7.941, 2.012, 8.921], [4.062, 2.013, 8.921], [6.0, 7.992, 10.047], [0.8, 7.99, 10.083], [3.197, 7.991, 10.084], [7.264, 3.991, 10.149], [4.74, 3.992, 10.148], [7.85, 7.985, 12.297], [4.151, 7.985, 12.298], [3.948, 3.982, 12.399], [0.05, 3.982, 12.4], [1.999, 1.968, 12.8], [1.999, 5.996, 12.801], [6.001, 5.902, 12.936], [6.001, 2.063, 12.938], [-0.003, 7.984, 15.169], [4.004, 7.984, 15.169], [3.991, 3.982, 15.209], [0.011, 3.982, 15.208], [2.0, 5.993, 15.776], [2.001, 1.97, 15.776], [6.003, 5.987, 15.867], [6.003, 1.976, 15.869], [-0.007, 5.983, 17.505], [-0.007, 1.98, 17.504], [4.011, 5.983, 17.505], [4.011, 1.98, 17.504], [6.004, 3.981, 18.211], [6.004, 7.983, 18.207], [2.002, 3.981, 18.176], [2.002, 7.984, 18.177], [0.006, 5.982, 20.49], [0.006, 1.979, 20.485], [4.002, 5.982, 20.49], [4.001, 1.979, 20.485], [6.006, 3.977, 21.222], [6.006, 7.986, 21.219], [2.004, 3.977, 21.21], [2.003, 7.986, 21.207]]}}, {"contact_face": "(010)", "contact_strains_percent": [4.2, -6.7], "area_angstrom2": 80.1, "formula": "Ga20In20P45Si20Y31", "electron_barrier_eV": 0.76, "hole_barrier_eV": 0.97, "interface_energy_J_per_m2": -1.22, "rough_electron_barriers_at_the_semiconductors_upper_and_lower_faces_from_the_field_in_its_middle_eV": [0.57, 0.95], "k_mesh": [4, 4, 1], "largest_force_eV_per_angstrom": 0.101, "relaxation_settled": true, "thickest_mixed_layer_angstrom": 2.8, "contact_atoms": 51, "contact_atoms_over_3.6_angstrom_from_the_semiconductors": 30, "structure_from_the_learned_potential": {"lattice_angstrom": [[4.002, 8.004, 0.0], [-8.004, 4.002, 0.0], [1.507, -5.498, 38.723]], "species": ["Si", "Si", "Si", "Si", "Si", "Y", "Y", "Y", "Y", "Y", "Y", "Y", "Y", "Y", "Y", "P", "P", "P", "P", "P", "In", "In", "In", "In", "In", "P", "P", "P", "P", "P", "Ga", "Ga", "Ga", "Ga", "Ga", "P", "P", "P", "P", "P", "In", "In", "In", "In", "In", "P", "P", "P", "P", "P", "Ga", "Ga", "Ga", "Ga", "Ga", "P", "P", "P", "P", "P", "In", "In", "In", "In", "In", "P", "P", "P", "P", "P", "Ga", "Ga", "Ga", "Ga", "Ga", "P", "P", "P", "P", "P", "In", "In", "In", "In", "In", "P", "P", "P", "P", "P", "Ga", "Y", "Ga", "Ga", "Ga", "Ga", "P", "P", "P", "P", "P", "Y", "Y", "Y", "Y", "Y", "Y", "Y", "Y", "Y", "Y", "Si", "Si", "Si", "Si", "Si", "Si", "Si", "Si", "Si", "Si", "Y", "Y", "Y", "Y", "Y", "Y", "Y", "Y", "Y", "Y", "Si", "Si", "Si", "Si", "Si"], "cartesian_positions_angstrom": [[-2.815, 4.413, -15.791], [-5.182, 7.614, -15.794], [-0.394, 1.198, -15.78], [0.402, 6.829, -15.778], [-1.996, 10.017, -15.753], [0.004, 4.012, -15.18], [-4.805, 10.409, -15.082], [-3.19, 1.615, -15.08], [-2.392, 7.204, -15.062], [-5.604, 4.82, -15.063], [-1.997, 10.016, -12.7], [-5.23, 7.654, -12.683], [-2.77, 4.37, -12.684], [0.378, 6.785, -12.633], [-0.37, 1.24, -12.634], [0.003, 4.012, -12.502], [3.164, 6.447, -12.271], [0.844, 9.583, -12.265], [-2.408, 7.166, -12.203], [-5.592, 4.86, -12.198], [2.231, 5.355, -9.901], [-2.226, 2.664, -9.902], [-2.074, 5.643, -9.847], [-5.928, 6.373, -9.839], [-2.003, 10.005, -9.761], [0.08, 6.017, -8.532], [-0.082, 1.996, -8.532], [-4.0, 6.009, -8.242], [-3.998, 2.037, -8.216], [-4.006, 9.98, -8.211], [-4.019, 4.018, -6.927], [-3.98, 7.999, -6.925], [-0.049, 0.043, -7.059], [0.003, 4.006, -7.125], [0.051, 7.972, -7.061], [-6.057, 4.02, -5.711], [1.962, 3.995, -5.726], [2.002, 8.004, -5.712], [-1.957, 4.008, -5.727], [-1.942, 7.986, -5.711], [-2.001, 10.005, -4.164], [-6.003, 6.003, -4.164], [2.001, 6.003, -4.164], [-2.001, 2.001, -4.164], [-2.001, 6.003, -4.164], [0.0, 10.005, -2.616], [-4.002, 6.003, -2.616], [-4.002, 10.005, -2.616], [0.0, 2.001, -2.616], [0.0, 6.003, -2.616], [-4.002, 4.002, -1.308], [-4.002, 8.004, -1.308], [0.0, 0.0, -1.308], [0.0, 4.002, -1.308], [0.0, 8.004, -1.308], [-6.003, 4.002, 0.0], [2.001, 4.002, 0.0], [2.001, 8.004, 0.0], [-2.001, 4.002, 0.0], [-2.001, 8.004, 0.0], [-2.001, 10.005, 1.549], [-6.003, 6.003, 1.549], [2.001, 6.003, 1.549], [-2.001, 2.001, 1.549], [-2.001, 6.003, 1.549], [0.0, 10.005, 3.098], [-4.002, 6.003, 3.098], [-4.002, 10.005, 3.098], [0.0, 2.001, 3.098], [0.0, 6.003, 3.098], [-4.002, 4.002, 4.406], [-4.002, 8.004, 4.406], [0.0, 0.0, 4.406], [0.0, 4.002, 4.406], [0.0, 8.004, 4.406], [-6.02, 4.032, 5.737], [2.014, 4.013, 5.688], [2.022, 8.043, 5.735], [-1.996, 3.994, 5.719], [-2.023, 7.923, 5.724], [-1.965, 9.947, 7.16], [2.078, 6.014, 7.221], [-5.982, 6.089, 7.277], [-2.092, 5.937, 7.328], [-1.877, 2.039, 7.326], [0.034, 5.801, 8.707], [-4.004, 2.113, 8.732], [-3.962, 10.053, 8.947], [-4.028, 6.003, 8.998], [0.038, 1.922, 9.137], [0.395, 7.877, 9.721], [-5.885, 4.086, 9.892], [-4.521, 8.016, 10.153], [2.816, 7.786, 10.189], [0.689, 4.053, 10.228], [-1.158, 9.392, 10.839], [-0.48, 4.5, 12.389], [-2.992, 7.734, 12.439], [-6.055, 5.231, 12.494], [2.73, 6.926, 12.571], [-3.632, 2.141, 12.658], [-0.838, 1.709, 12.794], [-3.272, 4.923, 12.775], [-0.106, 7.328, 12.753], [-5.718, 8.106, 12.892], [-2.525, 10.517, 13.032], [-0.481, 4.513, 15.255], [-2.912, 7.706, 15.28], [-6.077, 5.311, 15.3], [2.698, 6.925, 15.331], [-3.691, 2.1, 15.352], [-3.276, 4.916, 15.963], [-0.87, 1.726, 15.973], [-5.701, 8.117, 15.988], [-0.108, 7.305, 15.99], [-2.497, 10.512, 16.023], [-4.896, 3.715, 17.584], [0.71, 2.92, 17.548], [-1.694, 6.108, 17.54], [-4.098, 9.315, 17.576], [1.508, 8.513, 17.584], [-4.491, 6.514, 18.323], [1.103, 5.711, 18.327], [-1.3, 8.904, 18.334], [-7.696, 4.122, 18.331], [-2.087, 3.314, 18.32], [-4.888, 3.716, 20.605], [0.71, 2.923, 20.608], [-1.691, 6.103, 20.606], [-4.098, 9.313, 20.604], [1.51, 8.515, 20.605], [-4.491, 6.517, 21.374], [1.106, 5.72, 21.376], [-1.283, 8.898, 21.35], [-7.701, 4.133, 21.35], [-2.085, 3.31, 21.374]]}, "structure_relaxed_in_r2scan": {"lattice_angstrom": [[4.002, 8.004, 0.0], [-8.004, 4.002, 0.0], [1.491, -5.503, 38.672]], "species": ["Si", "Si", "Si", "Si", "Si", "Y", "Y", "Y", "Y", "Y", "Y", "Y", "Y", "Y", "Y", "P", "P", "P", "P", "P", "In", "In", "In", "In", "In", "P", "P", "P", "P", "P", "Ga", "Ga", "Ga", "Ga", "Ga", "P", "P", "P", "P", "P", "In", "In", "In", "In", "In", "P", "P", "P", "P", "P", "Ga", "Ga", "Ga", "Ga", "Ga", "P", "P", "P", "P", "P", "In", "In", "In", "In", "In", "P", "P", "P", "P", "P", "Ga", "Ga", "Ga", "Ga", "Ga", "P", "P", "P", "P", "P", "In", "In", "In", "In", "In", "P", "P", "P", "P", "P", "Ga", "Y", "Ga", "Ga", "Ga", "Ga", "P", "P", "P", "P", "P", "Y", "Y", "Y", "Y", "Y", "Y", "Y", "Y", "Y", "Y", "Si", "Si", "Si", "Si", "Si", "Si", "Si", "Si", "Si", "Si", "Y", "Y", "Y", "Y", "Y", "Y", "Y", "Y", "Y", "Y", "Si", "Si", "Si", "Si", "Si"], "cartesian_positions_angstrom": [[-2.807, 4.414, -15.744], [-5.193, 7.605, -15.742], [-0.4, 1.193, -15.737], [0.403, 6.824, -15.735], [-2.0, 10.012, -15.736], [0.002, 4.007, -15.126], [-4.81, 10.408, -15.058], [-3.193, 1.61, -15.059], [-2.387, 7.206, -15.046], [-5.615, 4.813, -15.046], [-1.999, 10.011, -12.684], [-5.23, 7.648, -12.654], [-2.768, 4.37, -12.655], [0.372, 6.795, -12.558], [-0.368, 1.222, -12.558], [0.002, 4.008, -12.42], [3.165, 6.435, -12.253], [0.841, 9.586, -12.254], [-2.411, 7.18, -12.198], [-5.589, 4.839, -12.199], [2.241, 5.325, -9.912], [-2.24, 2.685, -9.913], [-2.08, 5.655, -9.865], [-5.922, 6.357, -9.864], [-2.001, 10.009, -9.752], [0.088, 6.032, -8.547], [-0.087, 1.975, -8.549], [-4.001, 6.005, -8.233], [-3.993, 2.031, -8.205], [-4.009, 9.976, -8.204], [-4.019, 4.014, -6.927], [-3.984, 7.994, -6.926], [-0.051, 0.039, -7.068], [0.001, 4.003, -7.155], [0.053, 7.967, -7.067], [-6.057, 4.018, -5.708], [1.956, 3.996, -5.725], [2.002, 8.004, -5.709], [-1.956, 4.009, -5.726], [-1.946, 7.988, -5.708], [-2.001, 10.005, -4.164], [-6.003, 6.003, -4.164], [2.001, 6.003, -4.164], [-2.001, 2.001, -4.164], [-2.001, 6.003, -4.164], [0.0, 10.005, -2.616], [-4.002, 6.003, -2.616], [-4.002, 10.005, -2.616], [0.0, 2.001, -2.616], [0.0, 6.003, -2.616], [-4.002, 4.002, -1.308], [-4.002, 8.004, -1.308], [0.0, 0.0, -1.308], [0.0, 4.002, -1.308], [0.0, 8.004, -1.308], [-6.003, 4.002, 0.0], [2.001, 4.002, 0.0], [2.001, 8.004, 0.0], [-2.001, 4.002, 0.0], [-2.001, 8.004, 0.0], [-2.001, 10.005, 1.549], [-6.003, 6.003, 1.549], [2.001, 6.003, 1.549], [-2.001, 2.001, 1.549], [-2.001, 6.003, 1.549], [0.0, 10.005, 3.098], [-4.002, 6.003, 3.098], [-4.002, 10.005, 3.098], [0.0, 2.001, 3.098], [0.0, 6.003, 3.098], [-4.002, 4.002, 4.406], [-4.002, 8.004, 4.406], [0.0, 0.0, 4.406], [0.0, 4.002, 4.406], [0.0, 8.004, 4.406], [-6.009, 4.029, 5.737], [2.022, 4.03, 5.674], [2.02, 8.062, 5.737], [-1.997, 4.016, 5.721], [-2.021, 7.926, 5.726], [-1.96, 9.945, 7.193], [2.088, 6.023, 7.219], [-5.932, 6.103, 7.255], [-2.057, 5.95, 7.366], [-1.867, 2.065, 7.336], [0.073, 5.898, 8.739], [-3.994, 2.153, 8.767], [-3.973, 10.026, 8.923], [-4.007, 5.977, 9.017], [0.109, 2.043, 8.974], [0.561, 7.941, 9.795], [-5.956, 4.132, 9.892], [-4.509, 8.01, 10.138], [2.987, 7.721, 10.379], [0.7, 4.074, 10.169], [-1.152, 9.374, 10.821], [-0.531, 4.455, 12.34], [-3.01, 7.708, 12.4], [-6.105, 5.237, 12.503], [2.58, 6.81, 12.685], [-3.706, 2.133, 12.685], [-0.898, 1.662, 12.661], [-3.31, 4.919, 12.695], [-0.153, 7.269, 12.763], [-5.768, 8.077, 12.861], [-2.65, 10.521, 12.969], [-0.515, 4.494, 15.215], [-2.942, 7.693, 15.25], [-6.124, 5.288, 15.287], [2.667, 6.915, 15.357], [-3.72, 2.098, 15.35], [-3.315, 4.904, 15.95], [-0.908, 1.708, 15.97], [-5.732, 8.092, 15.965], [-0.14, 7.298, 15.971], [-2.529, 10.494, 16.006], [-4.925, 3.708, 17.593], [0.681, 2.912, 17.55], [-1.724, 6.097, 17.542], [-4.114, 9.288, 17.586], [1.477, 8.507, 17.612], [-4.523, 6.5, 18.308], [1.079, 5.698, 18.301], [-1.326, 8.896, 18.316], [-7.722, 4.106, 18.315], [-2.114, 3.314, 18.302], [-4.912, 3.704, 20.601], [0.69, 2.914, 20.588], [-1.71, 6.102, 20.585], [-4.116, 9.309, 20.598], [1.491, 8.511, 20.596], [-4.513, 6.507, 21.332], [1.086, 5.711, 21.328], [-1.303, 8.898, 21.322], [-7.723, 4.117, 21.322], [-2.106, 3.306, 21.327]]}}], "notes_on_the_results": {"notes": ["in cells 1 and 2 the two interfaces together are rich in the semiconductor's anions, as the search could choose among a face's endings and add atoms; a real contact with fewer to draw on could have another barrier", "at electron barriers under 0.15 eV the Fermi level is inside r²SCAN's own conduction band, whose electrons may hold the barrier up", "in all of its cells the two crystals have mixed, so the interface isn't abrupt: the barrier there is that of the mixed layer found, and not of the contact's own crystal and face, and the interface energy includes the heat of that reaction, as far as this thin cell and short search let it go", "the search could add or remove atoms at the chemical potentials given, as if from a reservoir, and the interface energy includes what that gained; had the two crystals been their only source, with pure elements left over or the alloy's proportions shifted, the same cells would give −0.10 J/m², or less if those elements reacted in turn", "along (001) this ordered alloy is a stack of pure planes, and the search tried only three of each face's four endings, so which parent compound's layer meets the contact, and a surplus of up to a plane, may come from that limit or from only a slight preference"]}, "run_times": ["structure search with the learned potential PET-MAD, 6 runs (103 to 141 atoms): 303 to 739 s each on 16 vCPUs (AMD EPYC, Intel Xeon).", "r²SCAN relaxation in our DFT code, 2 runs (111 to 136 atoms): 125 to 146 s each on 16 vCPUs (AMD EPYC, Intel Xeon).", "r²SCAN single point in our DFT code (111 atoms): 301 s on 16 vCPUs (AMD EPYC).", "r²SCAN single point in our DFT code (136 atoms): 146 s on 16 vCPUs (AMD EPYC)."]}